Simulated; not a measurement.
{"formula": "SmCdGa", "space_group": "P-62m", "property": "Seebeck coefficient against doping and temperature", "of": {"carriers": "electrons"}, "method": {"name": "Boltzmann equation at a constant relaxation time, on HSE06's bands without spin–orbit coupling, as our own script fitted them to its levels and r²SCAN's", "program": "Our DFT code and BoltzTraP2 26.3.1", "known_error": "In our tests on five undoped semimetals at 300 K, it had the wrong sign in two, and missed the measured coefficients by 8 to 79 μV/K, while it gave another, Fe₂VAl, a false gap of about 1 eV. In later tests with our DFT code on ScAs and WSi₂, whose bands overlap by over 1 eV, it had the right signs, and missed their small coefficients by up to 7 μV/K. Our only test on a doped crystal whose bands overlap by over 0.1 eV in r²SCAN was Cu₃SbSe₄, which is really a semiconductor, and there it missed measured coefficients by up to 370 μV/K. Those tests were with spin–orbit coupling."}, "notes": ["BoltzTraP2 interpolated the bands from 605 k-points that symmetry leaves distinct, and misses further points near the edges by about 2 meV.", "Each mass is that of one parabolic band with as many electrons and the same conductivity or Seebeck coefficient. Those are of the electrons alone, and count the undoped crystal's own among them.", "The values without an axis are for grains of all orientations side by side.", "While one sign of carrier conducts, the coefficient depends on how the relaxation time changes with energy, and not on its length. The second set of values has scattering in proportion to the density of states, which in doped crystals missed measurements by more, nearly always falling short, and sometimes had the wrong sign. Among undoped semimetals it had the measured sign in CoSi, NbP, NbAs, TaAs and ScAs, but on r²SCAN's bands not in Fe₂VAl.", "Doping only moves the Fermi level in the static crystal's bands, which is crude at 10²¹ per cm³. Phonon drag and polarons are left out, and whether the crystal can be so doped or so heated isn't calculated.", "The remaining notes are on the crystal's structure and ground state.", "Sm is calculated as trivalent, with its 4f electrons held in the core, so their moment and levels are left out. Its PAW file is pslibrary's, regenerated with an added f projector that was set by agreement with VASP."], "caution": "Some of these results are doubtful; see the notes after them.", "structure": {"cell": {"a": 7.317, "c": 4.44}, "sites": [["Sm", "3f", 0.4217, 0, 0], ["Cd", "3g", 0.7521, 0, 0.5], ["Ga", "1a", 0, 0, 0], ["Ga", "2d", "1/3", "2/3", 0.5]], "relaxed_in": "r²SCAN", "starting_structure": "a calculated one from the Materials Project"}, "values": {"net_doping_per_cm3": [1e+18, 1e+19, 1e+20, 1e+21], "seebeck_coefficient_microvolt_per_K": {"300 K": [-14, -14, -13, -11], "600 K": [-23, -23, -23, -26], "900 K": [-24, -25, -27, -37]}, "seebeck_coefficient_with_scattering_by_density_of_states_microvolt_per_K": {"300 K": [-1, -1, -1, 23], "600 K": [-2, -2, 0, 23], "900 K": [-3, -2, 0, 20]}, "seebeck_coefficient_by_axis_microvolt_per_K": {"a": {"300 K": [-5, -5, -4, -30], "600 K": [-14, -14, -17, -54], "900 K": [-24, -25, -30, -67]}, "c": {"300 K": [-18, -18, -17, -1], "600 K": [-28, -28, -27, -9], "900 K": [-24, -24, -25, -18]}}, "conductivity_over_relaxation_time_1e18_per_ohm_m_s": {"300 K": [60, 60, 62, 78], "600 K": [59, 59, 61, 78], "900 K": [61, 61, 62, 77]}, "conductivity_over_relaxation_time_by_axis_1e18_per_ohm_m_s": {"a": {"300 K": [31, 31, 31, 40], "600 K": [31, 31, 31, 43], "900 K": [33, 33, 34, 45]}, "c": {"300 K": [120, 120, 120, 150], "600 K": [120, 120, 120, 150], "900 K": [120, 120, 120, 140]}}, "undoped_seebeck_coefficient_microvolt_per_K": {"300 K": -14, "600 K": -23, "900 K": -24}, "undoped_seebeck_coefficient_with_scattering_by_density_of_states_microvolt_per_K": {"300 K": -1, "600 K": -2, "900 K": -3}, "undoped_seebeck_coefficient_by_axis_microvolt_per_K": {"a": {"300 K": -5, "600 K": -14, "900 K": -24}, "c": {"300 K": -18, "600 K": -28, "900 K": -24}}, "undoped_conductivity_over_relaxation_time_1e18_per_ohm_m_s": {"300 K": 59, "600 K": 59, "900 K": 61}, "undoped_conductivity_over_relaxation_time_by_axis_1e18_per_ohm_m_s": {"a": {"300 K": 31, "600 K": 31, "900 K": 33}, "c": {"300 K": 120, "600 K": 120, "900 K": 120}}, "undoped_carriers_of_each_sign_per_cm3": {"300 K": 3e+20, "600 K": 3.4e+20, "900 K": 4.1e+20}, "fermi_level_above_the_conduction_band_bottom_eV": {"300 K": [0.18, 0.19, 0.21, 0.36], "600 K": [0.18, 0.18, 0.2, 0.35], "900 K": [0.17, 0.17, 0.19, 0.33]}, "conductivity_mass_in_electron_masses": {"300 K": [0.24, 0.25, 0.27, 0.47], "600 K": [0.28, 0.28, 0.3, 0.49], "900 K": [0.35, 0.35, 0.36, 0.53]}, "seebeck_mass_in_electron_masses": {"300 K": [0.6, 0.6, 0.6, 0.72], "600 K": [0.65, 0.65, 0.66, 0.83], "900 K": [0.73, 0.74, 0.75, 0.89]}, "highest_power_factor_over_relaxation_time_1e10_W_per_m_K2_s": {"300 K": 1.1, "600 K": 5.2, "900 K": 11}, "doping_at_that_power_factor_per_cm3": {"300 K": 1e+17, "600 K": 1e+21, "900 K": 1e+21}, "seebeck_coefficient_at_that_power_factor_microvolt_per_K": {"300 K": -14, "600 K": -26, "900 K": -37}, "overlap_of_these_bands_eV": 0.65}, "ground_state": {"method": "r²SCAN", "program": "our DFT code", "energy_above_hull_meV_per_atom": 0, "magnetic_order_without_4f_moments": "none"}, "notes_on_the_results": {"notes": ["The bands are r²SCAN's, corrected by a fit to HSE06's own levels at 41 k-points. Near the edges the fit misses a point that is left out of it by about 5 meV, on average.", "The bands have an overlap of 0.65 eV, against an overlap of 0.53 eV in r²SCAN. A narrow gap or an overlap can change much with the method, and these results with it. The 4f electrons of Sm are held in the core. That leaves out their moments, which would scatter the carriers, and their levels, which may lie in the gap and trap them.", "Within 0.3 eV of their bottom, the conduction bands have minima at a point near k = (0.22, 0.2, 0) (6 valleys). Here k is in the reciprocal axes of the conventional cell. Valleys with a barrier of under 15 meV between them count as one.", "These bands leave out spin–orbit coupling, which our DFT code can't give with the PAW files that we made to hold 4f in the core. It would change the coefficient wherever it splits or moves a band's edge. In VASP's r²SCAN, the bands have an overlap of 0.52 eV with it, and an overlap of 0.53 eV without.", "If the real crystal has a gap, even HSE06 may leave it too narrow or closed, since the structure was relaxed without one, which can move the bonds that set it.", "The undoped crystal's own electrons and holes change the coefficient by 10 μV/K or more up to 10²⁰ per cm³ at 300 K, up to 10²¹ at 600 K and up to 10²¹ at 900 K, and the second set's often at heavier doping and lower temperature too. Those values hang on the overlap, and on giving electrons and holes the same relaxation time.", "The undoped values hang on the overlap, and the coefficient above all on the assumption that electrons and holes have the same relaxation time.", "The highest power factor is sought among the dopings of 10¹⁷ to 10²¹ per cm³ that give the coefficient the carriers' own sign, and leave the Fermi level within 0.5 eV of the overlap. At 300, 600 and 900 K it is still rising at one of those limits. At 300, 600 and 900 K its coefficient is under 100 μV/K in size, so the carriers' own conduction of heat would leave a poor thermoelectric.", "The remaining notes are on the crystal's structure and ground state.", "Only estimates put some other structures of this formula higher, so one may still be lower. They rest partly on a stored DFT result in VASP's r²SCAN, shifted by a fit to the scale of our DFT code's r²SCAN, and partly on a structure that a learned potential relaxed, and DFT didn't."]}, "run_times": {"this_property": ["Our DFT code, r²SCAN single point with band energies, 4 runs (9 atoms, 360 k-points): from 25 s (bands at 9 k-points) to 30 s (bands at 26 k-points) on 4 vCPUs (Intel Xeon), summing to 1.9 min.", "Our DFT code, r²SCAN single point with band energies, 5 runs (9 atoms, 360 k-points): from 18 s (bands at 124 k-points) to 37 s (bands at 123 k-points) on 16 vCPUs (Intel Xeon), summing to 2.1 min.", "Gaussian-process model of a hybrid's correction to the bands, 3 runs: 2 to 3 s each on 4 vCPUs (AMD EPYC), summing to 7 s.", "Our DFT code, HSE06 single point with band energies, 2 runs (9 atoms, 45 k-points, light settings): 2.8 min (bands at 14 k-points) and 4.1 min (bands at 18 k-points) on 16 vCPUs (Intel Xeon).", "BoltzTraP2, band interpolation and Boltzmann transport (9 atoms, 11 bands, 605 irreducible k-points): 33 s on 4 vCPUs (AMD EPYC).", "BoltzTraP2, band interpolation and search for valleys (9 atoms, 11 bands, 605 irreducible k-points): 24 s on 4 vCPUs (AMD EPYC).", "Together these used 2.6 vCPU-hours."]}}